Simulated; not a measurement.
{"formula": "Li2Pt3B", "space_group": "P4_332", "property": "relaxed structure and ground state", "method": {"name": "PBE+D3", "program": "dft", "in_general": "The crystal is relaxed with density functional theory in a plane-wave PAW code, using PBE+D3, with spin. That is PBE, a GGA functional, with the D3(BJ) correction for dispersion forces. DFT starts from a learned potential's guess (PET-MAD or PET-OMat) where that lies near the starting structure, and from the starting structure too where the guess goes far. A few collinear magnetic orders are tried wherever a moment survives, and the relaxation keeps the starting symmetry unless such an order lowers it. All this is at 0 K, for perfectly ordered crystals, without zero-point energy, spin–orbit coupling or a Hubbard U."}, "values": {"volume_Å3_per_atom": 12.79, "density_g_per_cm3": 13.2, "formation_energy_eV_per_atom": -0.581, "band_gap_eV": 0.0, "magnetic_order": "none"}, "structure": {"cell": {"a": 6.745}, "sites": [["Li", "8c", 0.4454, 0.4454, 0.4454], ["Pt", "12d", 0.125, 0.6897, 0.5603], ["B", "4a", 0.125, 0.125, 0.125]], "relaxed_in": "PBE+D3", "starting_structure": "a measured one from the Crystallography Open Database", "before_relaxation": {"space_group": "P4_332", "cell": {"a": 6.755}, "sites": [["Li", "8c", 0.457, 0.457, 0.457], ["Pt", "12d", 0.125, 0.6921, 0.5579], ["B", "4a", 0.125, 0.125, 0.125]]}}, "measured": ["Measured at an unlisted temperature: a = 6.755 Å (Eibenstein and Jung, Journal of Solid State Chemistry, 1997; COD 1511225). The relaxed volume is 0.4% smaller. In the measured cell, the relaxed fractional coordinates put every atom within 0.14 Å of its measured place. One Pt atom's 2 nearest Li in the measured crystal lie at a mean of 2.63 Å, and in the relaxed one the same atoms lie at a mean of 2.74 Å. Either the calculation or the measurement may be at fault, since published coordinates are often much less sure than the cell."], "notes_on_the_results": {"notes": ["Relaxed Li₂Pt₃B: space group P4_332, 24 atoms in the primitive cell, 12.79 Å³ per atom, 13.20 g/cm³", "Neighbours: Li has 3 Li at 2.57 Å and 9 Pt (3 at 2.74, 3 at 2.79 and 3 at 2.83 Å). Pt has 2 B at 2.14 Å (149° apart), 6 Li (2 at 2.74, 2 at 2.79 and 2 at 2.83 Å) and 4 Pt at 2.75 Å. B has 6 Pt at 2.14 Å.", "Formation energy: −0.581 eV per atom, from bcc Li (space group Im-3m), fcc Pt (space group Fm-3m) and α-rhombohedral B (space group R-3m).", "Magnetism: no moments. No lower state came from starting with parallel spins.", "Band gap (PBE+D3): none, so it is a metal. The density of states at the Fermi level, averaged over about 0.1 eV, is 0.37 per eV per atom."]}, "run_times": {"this_calculation": ["PBE+D3 single point, 5 runs (24 atoms): from 7 s (108 k-points, light settings) to 20 s (500 k-points) on 4 vCPUs (AMD EPYC), summing to 66 s.", "PBE+D3 relaxation (24 atoms, 128 k-points, 5 steps): 18 s on 16 vCPUs (AMD EPYC).", "PBE+D3 single point with band energies (24 atoms, 128 k-points, bands at 48 k-points): 20 s on 16 vCPUs (Intel Xeon).", "s-dftd3, D3 dispersion energies at several volumes (24 atoms): 1 s on 4 vCPUs (AMD EPYC).", "Together these used 15 vCPU-minutes."]}}